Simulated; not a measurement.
{"formula": "Sr2AgZn3", "space_group": "Imm2", "property": "orbital make-up of the electronic states", "method": {"name": "r²SCAN, with Löwdin's projections of the states", "program": "our DFT code", "known_error": "In our tests on 61 crystals, our DFT code and VASP agreed within 0.05 eV on a centre and 1 point on a share nine times in ten, but another choice of orbitals often changes a share by 10 to 60% of itself, and typically moves a centre by 0.1 eV, or by 0.3 for an early metal's d and 0.7 for a metal's p."}, "notes": ["Our DFT code projects the states on free atoms' orbitals, made orthogonal by Löwdin's method, and our own script averages over energy, so counts and shares are approximate.", "A shell's centre is the mean energy of the middle 80% of its filled states, over all its element's atoms, and its marks are the means around their 10% and 90% points. Its count includes its share of the bonds, so a formally empty shell has one too.", "In our tests against measurement (in arXiv:1505.05245 and arXiv:2007.11150), r²SCAN put the d states of Zn and Cd 1.6 to 3.2 eV too high.", "Energies are from the Fermi level, and states are counted down to −12 eV, or −17 for Zn 3d. A shell may have gaps between its marks, so its centre is a mean and needn't be a level. Weight in a distant band can pull a mark far out, and the centre too.", "Densities of states are of both spins, and are converged to about 5%, except beside narrow peaks and in dips. Those at the Fermi level are averaged over about 0.1 eV, so beside a steep edge they take in its tail.", "The empty d shell of Sr is projected on for the shares, and not for the counts.", "The d shell of Sr is wide enough to take in part of the neighbours' states, so its weight at the Fermi level can be too high."], "caution": "Some of these results are doubtful; see the notes after them.", "values": {"filled_shells": {"Ag 4d": {"electrons_per_atom": 9.9, "centre_eV": -5.03, "lower_mark_eV": -5.6, "upper_mark_eV": -4.6}, "Zn 3d": {"electrons_per_atom": 10.0, "centre_eV": -7.37, "lower_mark_eV": -7.7, "upper_mark_eV": -7.1}}, "states_at_the_fermi_level_per_eV_per_atom": 0.71, "mean_states_per_eV_per_atom_in_ranges_from_the_fermi_level": {"−1.5 to 0 eV": 0.42, "−0.3 to 0 eV": 0.64, "0 to 0.3 eV": 0.61, "0 to 1.5 eV": 0.61}, "shares_at_the_fermi_level_percent": {"Sr 4d": 45, "Ag 4d": 1, "the rest": 54}, "states_at_the_fermi_level_per_eV_per_atom_of_its_element": {"Sr 4d": 0.95, "Ag 4d": 0.04, "Zn 3d": 0.006}}, "structure": {"cell": {"a": 4.565, "b": 8.517, "c": 7.859}, "sites": [["Sr", "4d", 0, 0.2528, 0], ["Ag", "2a", 0, 0, 0.3338], ["Zn", "2a", 0, 0, 0.6759], ["Zn", "2b", 0, 0.5, 0.3299], ["Zn", "2b", 0, 0.5, 0.6579]], "relaxed_in": "r²SCAN", "starting_structure": "a calculated one, made by putting other elements into a structure from the Materials Project or the Crystallography Open Database and relaxing it with the learned potential PET-OMat"}, "ground_state": {"method": "r²SCAN", "program": "our DFT code", "energy_above_hull_meV_per_atom": 12, "magnetic_order": "none"}, "notes_on_the_results": {"notes": ["Within 1.5 eV of the Fermi level the density of states, per eV and atom and averaged over about 0.1 eV, is highest (0.73) at −0.05 eV. Within 1.5 eV of the Fermi level it is lowest (0.26) at −1.30 eV.", "The rest of the states lies in shells that aren't named, such as most elements' outer s, or in no orbital, as between the atoms. At the Fermi level it is so large that the named shells are a poor description. Most metals' empty p shells aren't projected on, so their neighbours' counts and shares take in part of that weight."]}, "run_times": {"this_property": ["Our DFT code, r²SCAN single point with density of states, 2 runs (6 atoms, 9×9×9 k-mesh, 16×16×16 k-mesh for the density of states): 48 to 66 s each on 16 vCPUs (AMD EPYC).", "Of these, the runs added for the analysis of the shells (methods run: r²SCAN) used 18 vCPU-minutes.", "Of these, the runs added for the analysis of the Fermi level (methods run: r²SCAN) used 13 vCPU-minutes.", "A calculation may also rest on runs that weren't added for it."]}}